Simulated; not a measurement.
{"formula": "Ag2InAsS4", "space_group": "P1", "property": "orbital make-up of the electronic states", "method": {"name": "r²SCAN, with Löwdin's projections of the states", "program": "our DFT code", "known_error": "In our tests on 61 crystals, our DFT code and VASP agreed within 0.05 eV on a centre and 1 point on a share nine times in ten, but another choice of orbitals often changes a share by 10 to 60% of itself, and typically moves a centre by 0.1 eV, or by 0.3 for an early metal's d and 0.7 for a metal's p."}, "notes": ["Our DFT code projects the states on free atoms' orbitals, made orthogonal by Löwdin's method, and our own script averages over energy, so counts and shares are approximate.", "A shell's centre is the mean energy of the middle 80% of its filled states, over all its element's atoms, and its marks are the means around their 10% and 90% points. Its count includes its share of the bonds, so a formally empty shell has one too.", "Energies are from the valence-band top, and states are counted down to −12 eV, or −17 for In 5s, In 5p, As 4s, As 4p and S 3p. A shell may have gaps between its marks, so its centre is a mean and needn't be a level. Weight in a distant band can pull a mark far out, and the centre too.", "The shares of the highest filled and the lowest empty state are means over any states that are degenerate with them. Those within 0.3 eV can differ, since a flatter band nearby can outweigh that state.", "The rest of the states lies in shells that aren't named, such as most elements' outer s, or in no orbital, as between the atoms. Most metals' empty p shells aren't projected on, so their neighbours' counts and shares take in part of that weight.", "These states are calculated without spin–orbit coupling, which would split In 5p.", "The remaining notes are on the crystal's structure and ground state.", "r²SCAN puts Cu's and Ag's filled d levels too high, so such a compound's gap is typically 0.6 to 1.1 eV too narrow, and can close."], "caution": "The crystal's structure or ground state is in some doubt; see the notes after the results.", "values": {"filled_shells": {"Ag 4d": {"electrons_per_atom": 9.9, "centre_eV": -3.36, "lower_mark_eV": -4.6, "upper_mark_eV": -1.8}, "In 5s": {"electrons_per_atom": 1.0, "centre_eV": -6.63, "lower_mark_eV": -13.3, "upper_mark_eV": -2.9}, "In 5p": {"electrons_per_atom": 1.5, "centre_eV": null, "lower_mark_eV": null, "upper_mark_eV": -2.0}, "As 4s": {"electrons_per_atom": 1.8, "centre_eV": -10.81, "lower_mark_eV": -15.7, "upper_mark_eV": -2.6}, "As 4p": {"electrons_per_atom": 2.7, "centre_eV": null, "lower_mark_eV": null, "upper_mark_eV": -1.8}, "S 3p": {"electrons_per_atom": 4.7, "centre_eV": -3.41, "lower_mark_eV": -6.2, "upper_mark_eV": -1.0}}, "shares_within_0.3_eV_of_the_valence_band_top_percent": {"S 3p": 63, "Ag 4d": 29, "As 4p": 1, "In 5p": 1, "In 5s": 1, "the rest": 4}, "shares_within_0.3_eV_of_the_conduction_band_bottom_percent": {"S 3p": 35, "In 5s": 25, "As 4p": 14, "In 5p": 5, "Ag 4d": 3, "As 4s": 2, "the rest": 16}, "shares_of_the_highest_filled_state_percent": {"S 3p": 66, "Ag 4d": 30, "the rest": 3}, "shares_of_the_lowest_empty_state_percent": {"S 3p": 34, "In 5s": 22, "As 4p": 13, "In 5p": 7, "As 4s": 5, "Ag 4d": 2, "the rest": 17}}, "structure": {"cell": {"a": 4.104, "b": 6.75, "c": 6.445, "alpha": 82.16, "beta": 72.65, "gamma": 92.71}, "sites": [["Ag", "1a", 0, 0, 0], ["Ag", "1a", 0.2006, 0.7935, 0.5744], ["In", "1a", 0.501, 0.4928, 0.0589], ["As", "1a", 0.7913, 0.2636, 0.5277], ["S", "1a", 0.2399, 0.1362, 0.2927], ["S", "1a", 0.5733, 0.8304, 0.8388], ["S", "1a", 0.8697, 0.5737, 0.3101], ["S", "1a", 1.0244, 0.3683, 0.7815]], "relaxed_in": "r²SCAN", "starting_structure": "a calculated one from the Alexandria database"}, "ground_state": {"method": "r²SCAN", "program": "our DFT code", "energy_above_hull_meV_per_atom": 67, "magnetic_order": "none"}, "notes_on_the_results": {"notes": ["Part of In 5p lies far down, among the s bands, which pull its lower mark down to −14.4 eV, and can pull its centre too, which comes out at −7.04 eV, so neither is given as a value.", "Part of As 4p lies far down, among the s bands, which pull its lower mark down to −13.0 eV, and can pull its centre too, which comes out at −5.29 eV, so neither is given as a value.", "The remaining notes are on the crystal's structure and ground state.", "The crystal's relaxation moved far from the starting structure."]}, "run_times": {"this_property": ["Our DFT code, r²SCAN single point with density of states (8 atoms, 200 k-points, 1,134-point k-mesh for the density of states): 80 s on 16 vCPUs (Intel Xeon)."]}}